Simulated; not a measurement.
{"formula": "Ti10CSb6", "space_group": "P-31m", "property": "optical response and colour of a metal", "method": {"name": "r²SCAN", "program": "dft", "known_error": "In our tests on 21 metals, its reflectance near 633 nm missed the measured one by 4 percentage points in the median, but by 19 to 28 in copper, TiN and AuAl₂, and in an earlier test by 38 in VN."}, "notes": ["The spectrum is that of independent particles, without local fields or spin–orbit coupling. The free electrons' damping isn't calculated, but taken as 0.1 eV. The transitions between bands are smeared by 0.1 eV, and their lifetimes, which would smooth peaks and dips, are left out.", "A reflectance is a flat surface's at normal incidence, and the colour is that of its mirror reflection in daylight. They and ε are means over polarisations. The film is free-standing and has that mean ε, and the sunlight is AM1.5G. The sphere is far smaller than the wavelength, and a value for a range is a mean over photon energy.", "The lowest plasmon is taken as the first energy at which ε₁ rises through zero with an ε₂ under 2, or under 5 if that zero is sharp. The strongest peak of energy loss can lie far higher. Over 8 eV ε₁ often grazes zero, so the plasmon can be many eV wide, and another zero could have counted. Its energy hasn't been tested against measurement."], "values": {"unscreened_plasma_energy_of_free_electrons_eV": 2.11, "least_unscreened_plasma_energy_over_polarisations_eV": 1.84, "polarisation_of_plasmon_and_onset": "along c", "lowest_plasmon_eV": 17.91, "interband_onset_eV": null, "reflectance_percent": {"450 nm": 45, "550 nm": 48, "633 nm": 49, "650 nm": 50}, "permittivity_at_633_nm": {"ε1": 2.8, "ε2": 18}, "interband_ε2": {"0.5 eV": 62, "0.75 eV": 47, "1 eV": 36, "1.25 eV": 31, "1.5 eV": 22, "2 eV": 17, "3 eV": 13, "5 eV": 12}, "colour_CIELAB": {"L*": 75, "a*": 0, "b*": 3, "C*": 3}, "sunlight_absorbed_by_an_opaque_piece_percent": 47, "daylight_through_a_10_nm_film_percent": 26, "width_of_hyperbolic_range_eV": 0.0, "absorption_of_a_small_sphere_in_water_um2_per_um3": {"400 to 700 nm": 15, "700 to 1350 nm": 5.5}, "mean_interband_ε2_from_800_to_2500_nm": 38}, "structure": {"cell": {"a": 7.985, "c": 5.425}, "sites": [["Ti", "2c", "1/3", "2/3", 0], ["Ti", "2d", "1/3", "2/3", 0.5], ["Ti", "6k", 0.223, 0, 0.232], ["C", "1a", 0, 0, 0], ["Sb", "6k", 0.396, 0, 0.744]], "relaxed_in": "r²SCAN", "starting_structure": "a guess, made by putting other elements into another crystal's structure, and relaxing or resizing it with learned potentials"}, "ground_state": {"method": "r²SCAN", "program": "dft", "energy_above_hull_meV_per_atom": 0, "magnetic_order": "none"}, "notes_on_the_results": {"notes": ["The free electrons' plasma energy is 2.11 eV (1.8 across c and 2.6 along c). The plasmon is given for light polarised along c, where the crystal conducts best. That polarisation's ε₁ first rises through zero at 0.34 eV, but with an ε₂ of 85 that is too damped to count as a plasmon. The lowest zero that is sharp, or has little loss, is the plasmon at 17.91 eV.", "For light polarised along c, the ε₂ of the transitions between bands is already over 1 at 0.3 eV, the lowest energy that is looked at, so no onset is given. A clear window, in which it stays under 1 just above the plasmon, is looked for only where the plasmon lies under 5 eV.", "At 633 nm, depending on the polarisation, it reflects 47% across c and 53% along c, a contrast of 5 points by the unrounded values.", "The absorption of a small sphere of it in water has no strong, clear peak between 0.5 and 5 eV, but rises to 42 μm² per μm³ by 5 eV. The sphere's plasmon needs ε₁ near −3.5 and a small ε₂.", "From 2.85 eV to 3.60 eV, ε₁ is negative for one polarisation and positive for another, and that is the widest of several such stretches. But to count as hyperbolic it has to be larger in size than ε₂ in both, and no such range is 0.05 eV wide. Within that stretch it comes nearest at 3.32 eV, where ε is 4.5 + 11i across c and −3.4 + 13i along c."]}, "run_times": {"this_property": ["r²SCAN single point with independent-particle optics (17 atoms, 288 k-points, 246 bands, k·p interpolation between the k-points): 62 s on 16 vCPUs (AMD EPYC)."]}}